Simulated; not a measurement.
{"formula": "Ca4GeSe5", "space_group": "I4", "property": "lattice thermal conductivity", "of": {"temperature_K": 300}, "method": {"name": "the phonons' Boltzmann equation with three-phonon, four-phonon and isotope scattering, and wave-like tunnelling between branches, on forces from r²SCAN+rVV10", "program": "The DFT code, phono3py 4.13 and FourPhonon 1.3, with our own scripts for the force constants", "known_error": "In our test of r²SCAN near 300 K on 7 crystals with such strongly damped phonons, it was typically a factor of 1.4 from the measured value, and mostly too low."}, "notes": ["The crystal is taken as perfectly ordered, and any mixing of its elements on one kind of site, as in a solid solution, would usually lower the conductivity, and greatly if their masses differ widely.", "The conductivity is a mean over directions, for the perfect lattice as it is at 0 K, whether or not that survives to this temperature.", "The force constants were fitted to the forces in 142 randomly displaced supercells, with Born charges found by perturbation theory with r²SCAN.", "The strongest bonds set the cubic forces' share, which says little of a loosely held atom.", "The carriers' medians are weighted by the heat that each mode carries, and that of the free path needn't be the product of the other two. These medians follow whichever modes still carry the heat, so more scattering can raise them.", "Branches are counted from the lowest at each wavevector.", "The phonons' mesh has 882 wavevectors, and a listed mode's share of the heat is that of all its equivalent wavevectors together. The modes nearest Γ also stand for the longer waves that the mesh misses, so their shares, and those of the lowest frequencies, depend on the mesh. The four-phonon rates are sampled at random, so the lifetime and share of a mode that is scattered mostly that way can be far off.", "Tunnelling between branches is in the conductivity, and is left out of the shares of the heat and of the medians.", "An element's sites are numbered in the order in which the structure lists them.", "Wavevectors q are in the reciprocal axes of the conventional cell.", "The remaining notes are on the crystal's structure and ground state.", "The gap in r²SCAN+rVV10 is typically 20 to 30% too narrow, by our tests."], "caution": "Some of these results are doubtful; see the notes after them.", "structure": {"cell": {"a": 9.286, "c": 5.893}, "sites": [["Ca", "8c", 0.1008, 0.3004, 0], ["Ge", "2a", 0, 0, 0.4677], ["Se", "2a", 0, 0, 0.035], ["Se", "8c", 0.0987, 0.2963, 0.4988]], "relaxed_in": "r²SCAN+rVV10", "starting_structure": "a calculated one from the Alexandria database"}, "values": {"conductivity_W_per_m_K": 2.4, "conductivity_by_axis_W_per_m_K": {"a": 2.4, "b": 2.4, "c": 2.5}, "isotopically_pure_conductivity_W_per_m_K": 2.5, "conductivity_in_100_nm_grains_W_per_m_K": 1.9, "conductivity_by_axis_within_one_100_nm_grain_W_per_m_K": {"a": 1.8, "b": 1.8, "c": 1.9}, "frequency_below_which_heat_is_carried_in_100_nm_grains_cm-1": {"50%": 90, "90%": 184}, "percent_of_heat_by_the_lowest_three_branches_in_100_nm_grains": 39, "lattice_thermal_diffusivity_mm2_per_s": 1.6, "isochoric_heat_capacity_MJ_per_m3_K": 1.56, "heat_carriers": {"median_free_path_nm": 14, "median_speed_km_per_s": 2.3, "median_lifetime_ps": 6.2, "percent_of_heat_capacity_that_carries_half_the_heat": 1.1}, "frequency_below_which_heat_is_carried_cm-1": {"50%": 47, "90%": 152}, "percent_of_heat_by_frequency_cm-1": {"0 to 25": 23, "25 to 50": 29, "50 to 75": 4, "75 to 100": 18, "100 to 125": 11, "125 to 150": 5, "150 to 175": 2, "175 to 200": 2, "200 to 225": 3, "over 225": 3}, "percent_of_heat_by_branch": {"1": 32, "2": 14, "3": 9, "4": 2, "5": 3, "6": 6, "7 to 30": 35}, "modes_that_carry_the_most_heat": [{"branch": 1, "at": "q = (1/7, 0, 0)", "equivalent_wavevectors": 4, "frequency_cm-1": 12, "speed_km_per_s": 2.4, "lifetime_ps": 190, "percent_of_heat": 6.7}, {"branch": 3, "at": "q = (1/7, 0, 1/9)", "equivalent_wavevectors": 8, "frequency_cm-1": 38, "speed_km_per_s": 4.4, "lifetime_ps": 14, "percent_of_heat": 3.2}, {"branch": 2, "at": "q = (0, 0, 1/9)", "equivalent_wavevectors": 2, "frequency_cm-1": 16, "speed_km_per_s": 2.4, "lifetime_ps": 140, "percent_of_heat": 3.1}, {"branch": 1, "at": "q = (0, 0, 1/9)", "equivalent_wavevectors": 2, "frequency_cm-1": 15, "speed_km_per_s": 2.4, "lifetime_ps": 140, "percent_of_heat": 3.0}, {"branch": 1, "at": "q = (1/7, 1/7, 0)", "equivalent_wavevectors": 4, "frequency_cm-1": 18, "speed_km_per_s": 2.4, "lifetime_ps": 99, "percent_of_heat": 3.0}, {"branch": 1, "at": "q = (1/7, 0, 1/9)", "equivalent_wavevectors": 8, "frequency_cm-1": 21, "speed_km_per_s": 2.9, "lifetime_ps": 30, "percent_of_heat": 2.9}, {"branch": 2, "at": "q = (1/7, 0, 0)", "equivalent_wavevectors": 4, "frequency_cm-1": 15, "speed_km_per_s": 3.4, "lifetime_ps": 28, "percent_of_heat": 1.9}, {"branch": 3, "at": "q = (1/7, 0, 0)", "equivalent_wavevectors": 4, "frequency_cm-1": 27, "speed_km_per_s": 5.3, "lifetime_ps": 9.6, "percent_of_heat": 1.6}], "heat_capacity_weighted_anharmonic_linewidth_percent_of_frequency": 7.0, "that_linewidth_without_four_phonon_scattering_percent": 3.6, "cubic_forces_at_classical_thermal_displacements_percent_of_harmonic": 20, "four_phonon_percent_of_heat_carrying_phonons_scattering": 21, "tunnelling_percent_of_conductivity": 15}, "ground_state": {"method": "r²SCAN+rVV10", "program": "dft", "energy_above_hull_meV_per_atom": 36, "magnetic_order": "none"}, "notes_on_the_results": {"notes": ["The conductivity would be 34% higher without four-phonon scattering, and unchanged in the relaxation-time approximation.", "Our own correction for the longest sound waves, which phono3py's mesh samples poorly, gives 11% of the conductivity.", "The grains' walls are taken to scatter every phonon. The conductivity in grains includes 0.37 W/(m K) of tunnelling, which was calculated again with the walls' scattering added to the modes' widths. The values by axis within one grain include tunnelling.", "Tunnelling isn't calculated again for the mean values without four-phonon scattering and with one isotope of each element, but is held at 0.37 W/(m K).", "By the fitted force constants, the lowest optical mode at Γ is 61 cm⁻¹, moving the atoms mostly perpendicular to c, with 67% of its kinetic energy on Ge and 28% on Se (26% on Se2); and the lowest mode of the waves that double the cell, at q = (1/2, 1/2, 0), is 55 cm⁻¹, with 57% of its kinetic energy on Se (56% on Se2), 27% on Ca and 16% on Ge. A mode can be low because its atoms are heavy, so these shares needn't show which atom is held most loosely.", "At 300 K its phonons are strongly damped. Heat then also shifts their frequencies, which is left out, and can change the value by a third or more.", "A separate calculation of its harmonic spectrum, by frozen waves, found no imaginary mode at its own wavevectors."]}, "run_times": {"this_property": ["Drawing of randomly displaced supercells: 2 s on 4 vCPUs (AMD EPYC).", "r²SCAN+rVV10 single point, 146 runs: from 7 s (30 atoms, 2×2×2 k-mesh) to 51 s (50 atoms, 3×3×3 k-mesh) on 16 vCPUs, summing to 34 min.", "r²SCAN DFPT permittivity and Born charges with their ground state (10 atoms, 81 k-points, 192-point k-mesh for the density and further k-points of its own for the field's response): 46 s on 16 vCPUs (AMD EPYC).", "phono3py and FourPhonon, phonon Boltzmann transport with three-phonon scattering and randomly sampled four-phonon processes, after a fit of force constants to given forces (10 atoms, 882 three-phonon q-points): 3.8 min on 16 vCPUs (AMD EPYC).", "Together these used 10 vCPU-hours."]}}